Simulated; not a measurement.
{"formula": "La6MgZn5", "space_group": "Immm", "property": "relaxed structure and formation energy", "method": {"name": "r²SCAN", "program": "dft", "known_error": "On alloys and other crystals with few anions or none in our tests, it missed measured formation enthalpies by 0.05 eV per atom and volumes by 1.5% on average. Its competing phases and elements may have used any of our builds. Put on one zero, their energies agreed within 0.13 meV per atom in nine of ten, but about one magnetic run in fifty ended in another state."}, "notes": ["A learned potential took the relaxation's first steps, and DFT finished it. No distortion of lower symmetry was looked for, except any that an order of spins or orbitals brings, so the crystal may be unstable against one.", "The hull is built from a list of measured and predicted phases of these elements, in the same method. Most of those were relaxed by a learned potential and then loosely by DFT, which in a few left the potential's cell as it was.", "The states at the Fermi level are averaged over about 0.1 eV.", "A label such as La1 counts that element's sites, in the structure's order.", "The formation energy is relative to double hcp La, hcp Mg and hcp Zn.", "Our list of phases has no other structure of this formula, so none was compared."], "structure": {"cell": {"a": 5.347, "b": 7.574, "c": 16.071}, "sites": [["La", "4g", 0, 0.2665, 0], ["La", "8l", 0, 0.2425, 0.3277], ["Mg", "2b", 0, 0.5, 0.5], ["Zn", "2c", 0.5, 0.5, 0], ["Zn", "4i", 0, 0, 0.1542], ["Zn", "4j", 0.5, 0, 0.3335]], "relaxed_in": "r²SCAN", "before_relaxation": {"source": "a calculated one from the Alexandria database", "space_group": "Immm", "cell": {"a": 5.347, "b": 7.604, "c": 16.072}, "sites": [["La", "4g", 0, 0.2633, 0], ["La", "8l", 0, 0.2439, 0.3288], ["Mg", "2b", 0, 0.5, 0.5], ["Zn", "2c", 0.5, 0.5, 0], ["Zn", "4i", 0, 0, 0.1565], ["Zn", "4j", 0.5, 0, 0.3333]]}}, "values": {"formation_energy_eV_per_atom": -0.289, "energy_above_hull_meV_per_atom": 7, "cohesive_energy_eV_per_atom": 3.01, "band_gap_eV": 0.0, "states_at_fermi_level_per_eV_per_atom": 0.99, "unenhanced_sommerfeld_coefficient_mJ_per_K2_per_mol_of_atoms": 2.34, "density_g_per_cm3": 6.05, "volume_Å3_per_atom": 27.12, "magnetic_order": "none", "dimensions_of_bonding": 3, "is_polar": false, "nearest_neighbours_Å": {"La–Zn": 3.2, "La–Mg": 3.35}, "neighbours": {"La1": "6 Zn (2 at 3.20 and 4 at 3.21 Å), 2 Mg at 3.35 Å and 6 La (1 at 3.54, 4 at 3.85 and 1 at 4.04 Å)", "La2": "7 Zn (3 at 3.24, 3 at 3.32 and 1 at 3.34 Å), 1 Mg at 3.39 Å and 6 La at 3.66 to 3.90 Å", "Mg": "8 La (4 at 3.35 and 4 at 3.39 Å)", "Zn1": "8 La (4 at 3.21 and 4 at 3.32 Å)", "Zn2": "8 La (2 at 3.20, 4 at 3.32 and 2 at 3.34 Å)", "Zn3": "8 La (2 at 3.21 and 6 at 3.24 Å) [cube]"}, "shortest_distances_of_other_pairs_Å": {"Mg–Zn": 3.65, "Zn–Zn": 3.78}, "lowest_mixture_of_other_formulas": [{"formula": "LaZn", "space_group": "Pm-3m", "share_of_atoms": 0.667, "formation_energy_eV_per_atom": -0.329, "structure_is_from": "the Materials Project"}, {"formula": "La2MgZn", "space_group": "P4/mmm", "share_of_atoms": 0.333, "formation_energy_eV_per_atom": -0.231, "structure_is_from": "Alexandria"}], "energy_above_that_mixture_meV_per_atom": 7}, "notes_on_the_results": {"notes": ["The relaxed crystal is itself among the listed phases, one from Alexandria.", "No lower state came from starting with parallel or opposed spins."]}, "run_times": {"relaxation_and_ground_state": ["The learned potential PET-MAD, first guess at the structure, which DFT may not use (12 atoms): 9 s on 4 vCPUs (AMD EPYC).", "r²SCAN single point, 3 runs (12 atoms): from 15 s (144 k-points, light settings) to 30 s (36 k-points, spin-polarised) on 4 vCPUs (AMD EPYC), summing to 73 s.", "r²SCAN single point, 13 runs (spin-polarised, light settings): from 11 s to 33 s (both of those: 12 atoms, 144 k-points) on 16 vCPUs (AMD EPYC), summing to 4.4 min.", "r²SCAN relaxation (12 atoms, 135 k-points, 6 steps): 14 s on 16 vCPUs (AMD EPYC).", "r²SCAN single point with band energies (12 atoms, 144 k-points, bands at 110 k-points): 23 s on 16 vCPUs (AMD EPYC).", "Together these used 86 vCPU-minutes."]}}